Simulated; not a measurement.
{"material": "AlN with Mg on 8.33% of the cation sites and Hf on 8.33% of the cation sites, as a (0001) film at +3% biaxial strain", "wanted": "its permittivity, stiffness and piezoelectric constants", "series": ["AlN with 4 Mg on cation sites and 4 X on cation sites, in a cell of 48 formula units, as a film at +3% strain: the element X changes", "AlN with 4 Mg on cation sites and 4 Hf on cation sites, in a cell of 48 formula units, as a film: the strain changes", "AlN with 4 X on cation sites and 4 Hf on cation sites, in a cell of 48 formula units, as a film at +3% strain: the element X changes", "AlN with n Mg on cation sites and n Hf on cation sites, in a cell of 48 formula units, as a film at +3% strain: the number n changes"], "method": "Plane-wave PAW DFT in our DFT code, at 0 K, in a neutral periodic cell of 48 formula units, Al40Mg4Hf4N48, with a smooth cutoff centred at 570 eV (510 in HSE06). Structures were searched with the learned potential PET-MAD, and relaxed on the forces of r²SCAN+rVV10. The cations are in one fixed quasi-random arrangement. The film is a bulk cell with no surfaces, whose plane is held at this strain from the same composition's stress-free wurtzite phase (positive is tensile). Its height is free. Values in r²SCAN, PBEsol and LDA are each relaxed again in that functional, on its own lattice. Gaps are between the last filled and the first empty level on four k-points that include Γ, after a search for lower electronic states, and HSE06's are on the r²SCAN+rVV10 structures. Optical permittivities and Born charges are by perturbation theory, on k-points that our DFT code refines. The ions' harmonic response, the stiffness and the Berry phases are by finite differences on the k-point (¼, ¼, ¼).", "definitions": "Permittivities are relative and at fixed strain, stiffnesses are at fixed field, and piezoelectric constants are the proper ones. All are those of one domain, with no part from moving walls, hopping defects or a change of phase. Axis 3 is c, from a cation to the anion that it bonds along c, and the tensors are averaged about it. d33f = e33/C33 and e31f = e31 − e33·C13/C33 are a clamped film's, kt² = e33²/(e33² + ε₀·ε33·C33), and the sound speed is the longitudinal one at open circuit. Stiffnesses are the slopes of the stress in the strained state, and C13 is that of σ3. The effective polar frequency is that at which one vibration with all the Born charges' strength would give the ions' part of the permittivity. The shifts are means along axis 3, for a field or a strain along it, and linearity is tested only there. Coordinations are Hoppe's effective ones.", "known_errors": ["Mean errors of r²SCAN+rVV10 against measurements at room temperature, with marks that were set beforehand: undoped wurtzites' stiffness, 5% on 15 values (mark 10%); undoped wurtzites' piezoelectric constants, 17% on 6 values (mark 20%); undoped wurtzites' static permittivity, 8% on 5 values (mark 15%); AlScN's stiffness, 5% on 14 values (mark 10%) and 8% on 6 changes with doping (mark 50%); AlScN's piezoelectric constants e, 10% on 11 values (mark 20%) and 22% on 2 changes with doping (mark 50%); AlScN's piezoelectric constants d, 13% on 7 values (mark 30%); d33 in wurtzite alloys other than AlScN, 57% on 4 values (mark 30%), which misses; their gain in d33, 37% on 6 changes with doping (mark 50%); AlN alloys' coupling, 36% on 7 values (mark 30%) and 65% on 2 changes with doping (mark 50%), which misses; AlN alloys' sound speed, 6% on 5 values (mark 7%) and 20% on 3 changes with doping (mark 50%); AlN alloys' static permittivity, 19% on 8 values (mark 20%); wurtzites' optical permittivity, 12% on 11 values (mark 10%) and 37% on 5 changes with doping (mark 50%), which misses.", "For AlN and its alloys alone, the sizes were off by these amounts: static permittivity −35 to +15% (9 values); constants e −13 to +24% (14 values); constants d −22 to +28% (9 values); coupling −4 to +94% (7 values); stiffness −16 to +14% (19 values); optical permittivity −6 to −3% (3 values).", "Most alloys' measured values are films' or resonators', and laboratories differ by up to about half, so that error may not all be the method's. Strained films, GaN's piezoelectric constants and hosts other than AlN, GaN and ZnO weren't checked against measurements.", "Against denser k-meshes, in three alloys, the semilocal permittivities, stiffnesses and e33 moved by 0.2% at most, and the shears' e by under 2%.", "In 8 polar cells VASP, along our DFT code's patterns of shifts, differed on average by 12.6% in the ions' part of ε33, 1.2% in e33 and 0.3% in C33.", "In 12 nitride alloys, the standard deviation between two or three quasi-random arrangements was 0 to 8% in e33, 1 to 12% in d33f and 0 to 5% in ε33."], "phases": {"wurtzite": {"static_permittivity_33": {"r²SCAN+rVV10": 12.03, "r²SCAN": 11.99, "PBEsol": 13.12, "LDA": 12.83}, "static_permittivity_11": {"r²SCAN+rVV10": 8.86, "r²SCAN": 8.91, "PBEsol": 9.4, "LDA": 9.17}, "optical_permittivity_33": {"r²SCAN+rVV10": 4.8, "r²SCAN": 4.78, "PBEsol": 5.28, "LDA": 5.17}, "optical_permittivity_11": {"r²SCAN+rVV10": 4.56, "r²SCAN": 4.54, "PBEsol": 4.96, "LDA": 4.87}, "e33_C_per_m2": {"r²SCAN+rVV10": 2.78, "r²SCAN": 2.68, "PBEsol": 2.95, "LDA": 3.06}, "e31_C_per_m2": {"r²SCAN+rVV10": -0.53, "r²SCAN": -0.5, "PBEsol": -0.59, "LDA": -0.62}, "e15_C_per_m2": {"r²SCAN+rVV10": -0.11, "r²SCAN": -0.09, "PBEsol": -0.13, "LDA": -0.15}, "d33f_pm_per_V": {"r²SCAN+rVV10": 12.97, "r²SCAN": 12.34, "PBEsol": 15.75, "LDA": 15.85}, "e31f_C_per_m2": {"r²SCAN+rVV10": -2.02, "r²SCAN": -1.87, "PBEsol": -2.38, "LDA": -2.54}, "thickness_coupling_kt2_percent": {"r²SCAN+rVV10": 25.3, "r²SCAN": 23.8, "PBEsol": 28.6, "LDA": 30.0}, "C33_GPa": {"r²SCAN+rVV10": 214, "r²SCAN": 217, "PBEsol": 188, "LDA": 193}, "C11_GPa": {"r²SCAN+rVV10": 314, "r²SCAN": 312, "PBEsol": 294, "LDA": 309}, "C12_GPa": {"r²SCAN+rVV10": 108, "r²SCAN": 104, "PBEsol": 107, "LDA": 114}, "C13_GPa": {"r²SCAN+rVV10": 115, "r²SCAN": 111, "PBEsol": 114, "LDA": 121}, "C44_GPa": {"r²SCAN+rVV10": 124, "r²SCAN": 124, "PBEsol": 115, "LDA": 120}, "sound_speed_along_c_km_per_s": {"r²SCAN+rVV10": 8.52, "r²SCAN": 8.53, "PBEsol": 8.18, "LDA": 8.28}, "gap_eV": {"r²SCAN+rVV10": 3.05, "r²SCAN": 3.08, "PBEsol": 2.6, "LDA": 2.58, "HSE06": 3.83}, "lattice_constants_A": {"r²SCAN+rVV10": [3.266, 4.869], "r²SCAN": [3.27, 4.882], "PBEsol": [3.275, 4.861], "LDA": [3.249, 4.817]}, "what_explains_them_in_r²SCAN+rVV10": {"c_over_a": 1.491, "mean_u": 0.3983, "least_and_most_buckling_of_a_column_A": [0.26, 0.56], "volume_per_cation_site_A3": 22.49, "density_g_per_cm3": 3.942, "by_element": {"Al": {"coordination": 3.9, "bond_A": 1.921, "bader_charge_e": 2.49, "born_charge_11_33_e": [2.57, 2.79], "shift_against_N_pm_per_MV_per_cm": 0.28, "shift_against_N_pm_per_percent_of_strain": 1.34}, "Mg": {"coordination": 4.0, "bond_A": 2.089, "bader_charge_e": 1.7, "born_charge_11_33_e": [1.83, 2.1], "shift_against_N_pm_per_MV_per_cm": 0.37, "shift_against_N_pm_per_percent_of_strain": 1.86}, "Hf": {"coordination": 4.1, "bond_A": 2.066, "bader_charge_e": 2.35, "born_charge_11_33_e": [3.49, 4.24], "shift_against_N_pm_per_MV_per_cm": 0.46, "shift_against_N_pm_per_percent_of_strain": 2.17}, "N": {"coordination": 3.9, "bond_A": 1.94, "bader_charge_e": -2.42, "born_charge_11_33_e": [-2.59, -2.85]}}, "mean_stress_in_the_plane_GPa": 10.7, "effective_polar_frequency_11_33_per_cm": [600, 508], "ions'_part_of_the_permittivity_33": {"linear": 7.23, "between fields of ±1 MV/cm": 7.22}, "with_the_ions_clamped": {"e33_C_per_m2": -0.25, "C33_GPa": 381}, "ions'_part_of_e33_C_per_m2": {"linear": 3.02, "between strains of ±0.5%": 3.03}}}}, "changes": {"from": "AlN with Mg on 8.33% of the cation sites and Hf on 8.33% of the cation sites, as a (0001) film at 0% biaxial strain", "the wurtzite phase's static permittivity along c": {"r²SCAN+rVV10": 1.27, "r²SCAN": 1.2, "PBEsol": 1.55, "LDA": 1.55, "methods_agree_on_the_sign": "yes"}, "the wurtzite phase's e33, in C/m²": {"r²SCAN+rVV10": 0.87, "r²SCAN": 0.83, "PBEsol": 0.95, "LDA": 0.98, "methods_agree_on_the_sign": "yes"}, "the wurtzite phase's d33 with its plane clamped, in pm/V": {"r²SCAN+rVV10": 6.71, "r²SCAN": 6.27, "PBEsol": 8.58, "LDA": 8.7, "methods_agree_on_the_sign": "yes"}, "the wurtzite phase's thickness coupling kt², in %": {"r²SCAN+rVV10": 14.2, "r²SCAN": 13.3, "PBEsol": 16.3, "LDA": 17.1, "methods_agree_on_the_sign": "yes"}, "the wurtzite phase's C33, in GPa": {"r²SCAN+rVV10": -91, "r²SCAN": -88, "PBEsol": -90, "LDA": -97, "methods_agree_on_the_sign": "yes"}}, "r²SCAN+rVV10_structure_of_the_wurtzite_phase": {"cell_A": [[9.799, 0.0, 0.0], [0.0, 11.315, 0.0], [0.0, 0.0, 9.738]], "fractional_positions": {"Al": "0.0003 0.9995 0.9997; 0.1656 0.2463 0.9987; 0.0017 0.1616 0.2520; 0.1630 0.4078 0.2489; 0.9984 0.9987 0.5033; 0.1635 0.2458 0.5034; 0.9996 0.1658 0.7507; 0.1638 0.4117 0.7528; 0.0067 0.5034 0.9947; 0.1596 0.7562 0.9943; 0.0025 0.6724 0.2548; 0.1616 0.9242 0.2531; 0.9964 0.5002 0.5075; 0.1596 0.7585 0.5074; 0.9997 0.6688 0.7501; 0.1653 0.9209 0.7520; 0.3319 0.0001 0.9991; 0.5010 0.2487 0.9998; 0.3318 0.1682 0.2509; 0.5011 0.4031 0.2484; 0.5021 0.2428 0.5038; 0.3342 0.1619 0.7517; 0.3328 0.4918 0.0009; 0.4984 0.7567 0.9897; 0.5028 0.9285 0.2555; 0.5046 0.7581 0.5104; 0.4978 0.9202 0.7519; 0.8328 0.2440 0.9944; 0.6661 0.1590 0.2526; 0.6697 0.9980 0.5037; 0.8333 0.2457 0.5055; 0.6650 0.1656 0.7519; 0.8361 0.4166 0.7567; 0.6610 0.4976 0.9893; 0.8419 0.7542 0.9952; 0.8355 0.9239 0.2530; 0.6728 0.4991 0.5117; 0.8365 0.7530 0.5066; 0.6716 0.6700 0.7543; 0.8365 0.9181 0.7527", "Mg": "0.3317 0.0021 0.4970; 0.5008 0.4096 0.7489; 0.3305 0.6689 0.7537; 0.6674 0.0001 0.9938", "Hf": "0.3276 0.6712 0.2262; 0.3315 0.4964 0.4920; 0.8373 0.4126 0.2361; 0.6690 0.6724 0.2393", "N": "0.9991 0.0028 0.1958; 0.1616 0.2475 0.1945; 0.9977 0.1650 0.4476; 0.1489 0.4106 0.4435; 0.9989 0.0032 0.6975; 0.1644 0.2479 0.6990; 0.9997 0.1658 0.9459; 0.1663 0.4140 0.9496; 0.0134 0.5087 0.1927; 0.1523 0.7614 0.1928; 0.9988 0.6643 0.4493; 0.1516 0.9135 0.4434; 0.9998 0.4991 0.7025; 0.1537 0.7581 0.6996; 0.0013 0.6656 0.9455; 0.1650 0.9191 0.9494; 0.3313 0.0025 0.2009; 0.5026 0.2430 0.1975; 0.3311 0.1840 0.4420; 0.5169 0.4113 0.4472; 0.3302 0.9992 0.7079; 0.4994 0.2341 0.6942; 0.3323 0.1678 0.9501; 0.4967 0.4157 0.9609; 0.3323 0.4848 0.2100; 0.5005 0.7671 0.1903; 0.3330 0.6789 0.4463; 0.5131 0.9131 0.4472; 0.3194 0.4933 0.6944; 0.5129 0.7543 0.7025; 0.3299 0.6631 0.9799; 0.4871 0.9138 0.9445; 0.6697 0.9993 0.2069; 0.8345 0.2370 0.1938; 0.6704 0.1651 0.4486; 0.8342 0.4158 0.4486; 0.6705 0.9998 0.7015; 0.8346 0.2524 0.7000; 0.6666 0.1795 0.9435; 0.8369 0.4175 0.9598; 0.6560 0.4948 0.1905; 0.8464 0.7572 0.1945; 0.6692 0.6650 0.4505; 0.8351 0.9151 0.4495; 0.6811 0.5064 0.7046; 0.8350 0.7508 0.7001; 0.6688 0.6682 0.9581; 0.8476 0.9114 0.9441"}}, "run_times": ["one phase's search with PET-MAD, and its r²SCAN+rVV10 relaxations in our DFT code, 2 runs (96 atoms): 154 to 206 s each on 8 vCPUs (AMD EPYC).", "one phase's r²SCAN+rVV10 relaxations in our DFT code as a clamped film, with starts and steps from PET-MAD (96 atoms): 376 s on 8 vCPUs (Intel Xeon).", "r²SCAN+rVV10 relaxations and responses to fields and strains, for 1 phase, in our DFT code (96 atoms): 1,071 s on 16 vCPUs (Intel Xeon).", "the phases relaxed again in r²SCAN, in our DFT code, with steps from PET-MAD (96 atoms): 57 s on 8 vCPUs (AMD EPYC).", "r²SCAN relaxations and responses to fields and strains, for 1 phase, in our DFT code (96 atoms): 284 s on 16 vCPUs (AMD EPYC).", "the phases relaxed again in PBEsol, in our DFT code, with steps from PET-MAD (96 atoms): 46 s on 8 vCPUs (AMD EPYC).", "PBEsol relaxations and responses to fields and strains, for 1 phase, in our DFT code (96 atoms): 412 s on 16 vCPUs (Intel Xeon).", "the phases relaxed again in LDA, in our DFT code, with steps from PET-MAD (96 atoms): 105 s on 8 vCPUs (Intel Xeon).", "LDA relaxations and responses to fields and strains, for 1 phase, in our DFT code (96 atoms): 262 s on 16 vCPUs (AMD EPYC).", "HSE06 single points in our DFT code, with a search for lower electronic states (96 atoms): 169 s on 16 vCPUs (AMD EPYC)."]}